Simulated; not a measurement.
{"material": "amorphous Si₀.₉Nb₀.₁O₂.₀₅ on GaN", "family": "amorphous insulators on GaN and silicon carbide", "design": {"channel": "GaN", "host": "Si", "guest": "Nb", "share": 0.1, "nitrogen": 0}, "what": "band alignment of amorphous Si₀.₉Nb₀.₁O₂.₀₅ on GaN(0001)", "method": "The line-up is the mean of 10 stacks in r²SCAN, and the insulator's edges are the median of 6 vibrating cells in dielectric-dependent PBE0. All were quenched with the learned potential PET-MAD. The channel's edges are HSE06's, with spin–orbit coupling. The code is our DFT code, but for the channel's lattice and spin–orbit shift and the permittivity, which are VASP's. The interfaces are abrupt, with no interlayer. A stack has a gap if r²SCAN gives it over 0.3 eV at its one k-point. The others are averaged in, and the barriers are unsound if they are the majority. The optical permittivity is from r²SCAN in VASP.", "check_against_measurements": {"summary": "Barriers for holes were compared with 18 photoemission values from three groups, mostly of simple oxides on GaN. A change of insulator within one group's values was 0.63 eV off, against 1.03 eV for predicting no change, but among the metal oxides alone it was hardly better than predicting no change. Barriers for electrons failed the same check (1.6 eV off, no better than no change), and oxynitrides, the interface's own dipole and the other properties are unchecked.", "properties": {"barrier for holes": {"bar": "missed, with an error in a change of 0.63 eV, where 0.5 was allowed and predicting no change gives 1.03", "least_change_taken_as_resolved": "0.65 eV"}}, "failed": {"barrier for electrons": "an error in a change of 1.63 eV, against a bar of 0.50 and 1.60 for predicting no change"}}, "known_limit": "Against 12 measured cases on GaN and SiC, ten of this method's conduction edges were within about 0.8 eV, as often high as low. MgO's was about 3 eV too low, and that of an oxide of Al and Ti 1.5 eV too high. So a change in the barrier for electrons between insulators was no better than predicting none.", "caveats": ["By our own rule, a cell is partly crystallised if its cations' strongest Bragg peak is over half a perfect crystal's. Glassy ones have 0.15 to 0.4 of it, and some lie between.", "The hybrid's gaps of these glasses can miss those of real films by about 2 eV either way. Silica's is 9.9 eV against a measured 8.9 (Afanas'ev and Stesmans, 2000), and MgO's barriers on GaN are 2.3 eV for holes and 0.1 for electrons, against a measured 1.2 and 2.8 (Supardan and colleagues, 2019)."], "against_photoemission": "This very pair wasn't compared. In the check's SiO₂ on GaN, the barrier for holes is within 0.1 eV of the median of 2 series of measurements (whose values span 1.2 eV). This design may miss by another amount.", "percent_of_stacks_with_a_gap": 90.0, "channel_gap_ev": 3.154, "values": {"electron_barrier_ev": 3.164, "hole_barrier_ev": 2.292, "insulator_gap_ev": 8.61, "density_g_cm3": 2.377, "optical_permittivity": 2.25}, "standard_errors_of_sampling": {"electron_barrier_ev": 0.209, "hole_barrier_ev": 0.176, "insulator_gap_ev": 0.168, "density_g_cm3": 0.047, "optical_permittivity": 0.034}, "partly_crystallised_but_counted_with_the_rest": {"stacks": "0 of 10", "cells_of_the_glass": "0 of 6"}, "definitions": "The barrier for holes is the channel's valence edge less the insulator's, and that for electrons is the insulator's conduction edge less the channel's. By our own rule, the glass's valence edge passes over one filled level for every 20 anions, which in oxides usually puts it 0.2 to 0.7 eV under the highest, and with nitrogen can put it further. Its conduction edge passes over up to as many empty levels that are spread over fewer than ten atoms.", "run_times": ["r²SCAN and HSE06 on the channel's crystal in our DFT code (4 atoms): 11 s on 16 vCPUs (Intel Xeon).", "melt, quench and vibrations of the glass with PET-MAD, 6 runs (113 atoms): 2,603 to 3,051 s each on 4 vCPUs (AMD EPYC).", "r²SCAN relaxation of the glass in our DFT code, 6 runs (113 atoms): 96 to 999 s each on 16 vCPUs (AMD EPYC, Intel Xeon).", "levels of the glass in our DFT code, once with HSE06 and twice with dielectric-dependent PBE0, 6 runs (113 atoms): 192 to 512 s each on 16 vCPUs (AMD EPYC, Intel Xeon).", "melt and quench of the insulator on the channel with PET-MAD, 10 runs (296 atoms): 634 to 1,875 s each on 16 vCPUs (AMD EPYC, Intel Xeon).", "r²SCAN relaxation of the stack in our DFT code, 10 runs (386 atoms): 375 to 1,312 s each on 16 vCPUs (AMD EPYC, Intel Xeon)."]}